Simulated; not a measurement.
{"formula": "Sc4Rh7Ge6", "space_group": "Im-3m", "property": "vacancy", "of": {"defect": "Ge vacancy", "charge": 0}, "method": {"name": "r²SCAN supercell, relaxed in a fixed cell", "program": "dft", "known_error": "In 25 pure metals the vacancy's energy was 0.3 eV from the measured one on average and up to 1.1 eV off; no alloy or metallic compound was checked, and of magnetic compounds only two oxides, whose O vacancies were 0.3 and 0.9 eV too high."}, "notes": ["It is in a supercell of 68 atoms that repeats every 11.5 Å.", "In the compound the chemical potential of Ge is at most its element's, and wherever it is lower, the vacancy costs less by as much."], "values": {"formation_energy_with_its_atom_put_in_its_element_eV": 3.0, "the_same_with_no_atom_moved_eV": 3.23, "element_as": "Ge (space group Fd-3m)", "change_of_net_moment_muB": 0.0}, "structure": {"cell": {"a": 8.122}, "sites": [["Sc", "8c", 0.25, 0.25, 0.25], ["Rh", "2a", 0, 0, 0], ["Rh", "12d", 0.25, 0, 0.5], ["Ge", "12e", 0.3152, 0, 0]], "relaxed_in": "r²SCAN", "starting_structure": "a calculated one from the Materials Project"}, "ground_state": {"method": "r²SCAN", "program": "dft", "energy_above_hull_meV_per_atom": 0, "magnetic_order": "none"}, "notes_on_the_results": {"notes": ["Relaxing moves the nearest atoms: 5 Rh by between 0.04 Å inwards and 0.18 Å outwards; 4 Sc by 0.08 Å inwards; 1 Ge by 0.02 Å inwards.", "A learned potential (PET-OMat) gave DFT its first guess, and found no other low minimum by pushing the atoms around this vacancy."]}, "run_times": {"this_property": ["The learned potential PET-OMat, relaxations of a supercell with a vacancy (67 atoms, 1 defect position): 52 s on 16 vCPUs (AMD EPYC).", "r²SCAN relaxation in a fixed cell, 2 runs (16 k-points): 38 s (67 atoms, 5 steps) and 38 s (68 atoms, 4 steps) on 16 vCPUs (AMD EPYC).", "r²SCAN single point, 4 runs (67 atoms): from 24 s (16 k-points) to 2.2 min (5×5×5 k-mesh) on 16 vCPUs (AMD EPYC), summing to 4.3 min.", "r²SCAN single point, 2 runs (17 atoms): 10 s (4×4×4 k-mesh) and 26 s (500 k-points) on 4 vCPUs (AMD EPYC).", "Together these used 1.7 vCPU-hours.", "Its runs, timed or not, include those on the perfect crystal, but not any shared ones behind its element's energy."]}}